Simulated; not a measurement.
{"formula": "CrMnInC", "space_group": "P-3m1", "property": "magnetocrystalline anisotropy and orbital moments", "method": {"name": "r²SCAN with spin–orbit coupling, in the projected form, by second variation, summed by tetrahedra", "program": "dft", "known_error": "On 20 ferromagnetic metals in our tests, given their measured structures and orders, it had the measured easy direction for 16 and the anisotropy constant within a factor of two for 10, but another order can reverse its sign. r²SCAN has no unique form for spins that can tilt. On 60 random magnets with small cells, in the DFT code but with smearing, older PAW data and coarser k-meshes, the spin–orbit part in its multicollinear form, which we trust less, differed from the projected form's by a median of 21%, and had the other sign for 6. In the projected form, second variation came within 10% of self-consistent runs for 56 of the 58 of those that had both."}, "notes": ["The anisotropy is for 0 K, and includes the dipolar energy. We haven't tested the orbital moments against measurements.", "An element's sites are numbered as they come in the structure.", "The remaining notes are on the crystal's structure and ground state.", "r²SCAN can give a metal moments that are too large, or that the real one lacks, and can choose the wrong order."], "values": {"anisotropy_constant_MJ_per_m3": 0.46, "anisotropy_energy_meV_per_magnetic_atom": 0.077, "easy_axis": "c", "direction_is_clear_of_the_k_point_error": true, "orbital_moments_μB": {"spins along c": {"Cr": -0.013, "Mn": 0.022}, "spins along a": {"Cr": -0.015, "Mn": 0.024}}}, "structure": {"cell": {"a": 3.058, "c": 13.204}, "sites": [["Cr", "2d", "1/3", "2/3", 0.0751], ["Mn", "2d", "1/3", "2/3", 0.4259], ["In", "2d", "1/3", "2/3", 0.7475], ["C", "1a", 0, 0, 0], ["C", "1b", 0, 0, 0.5]], "relaxed_in": "r²SCAN", "starting_structure": "a calculated one from the Open Quantum Materials Database"}, "ground_state": {"method": "r²SCAN", "program": "dft", "energy_above_hull_meV_per_atom": null, "magnetic_order": "antiferromagnetic"}, "notes_on_the_results": {"notes": ["In the calculated order, spins are parallel out to 2.63 Å, and opposed in all of the Cr–Cr pairs at 2.66 Å and in none at 3.06 Å. The real crystal's pattern can be another.", "Spin–orbit coupling is added to the collinear state by second variation. In r²SCAN the spin moments within atomic spheres are Cr ±2.15, Mn ±2.57, C2 ±0.33 μB. The magnetic atoms are taken to be those of Cr and Mn.", "The easy axis is c. Spins at right angles to it, along a, cost 0.077 meV per magnetic atom more, so K = 0.46 MJ/m³, to within about 0.01 from the k-points and how they are summed.", "In meV per magnetic atom, the energy along a less that along c is made of +0.180 from spin–orbit coupling in second variation with smearing, −0.003 from removing the smearing and −0.101 from the dipolar fields between the atoms (without a sample's shape). Half the change in each element's spin–orbit energy is Cr +0.038, Mn +0.110, In +0.032, C +0.000. That splits what two elements cause together equally between them, and would add up to the first part if second order were exact.", "Orbital moments are means over a site's atoms, projected on orthogonalised (Löwdin) atomic orbitals, in second variation, and positive where parallel to the atom's spin.", "The dipolar part is summed over the spin density of the run without spin–orbit coupling. It leaves out each atom's field on itself, taking an atom to be all the points that lie nearest to it. With touching spheres as the atoms, it would be −0.096 meV per magnetic atom, in place of −0.101.", "In its projected form, r²SCAN sees the spin density only along the direction that is being tested, so a tilt of the spins away from that direction has no exchange field.", "The finest k-mesh has 1,800 points. The directions' energies are summed on it by tetrahedra, which have no smearing but converge more slowly with the k-mesh. The density, the spin and orbital moments and the elements' shares have a Gaussian smearing of 0.1 eV. The PAW data and the cutoff, of 528 eV, are the defaults of the DFT code.", "The remaining notes are on the crystal's structure and ground state.", "The energy above the hull isn't given."]}, "run_times": {"this_property": ["r²SCAN single point (16 atoms, 225 k-points, spin-polarised): 23 s on 4 vCPUs (Intel Xeon).", "NumPy and SciPy, dipolar sum over the spin density: 8 s on 4 vCPUs (Intel Xeon).", "r²SCAN single point with force-theorem magnetic anisotropy, continued from the converged state (16 atoms, 225 k-points, 1,800-point k-mesh for the non-self-consistent bands, spin-polarised): 5.1 min on 4 vCPUs (Intel Xeon).", "Together these used 22 vCPU-minutes."]}}